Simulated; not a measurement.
{"formula": "La2CoO5", "space_group": "P1", "property": "refractive index and optical absorption", "method": {"name": "r²SCAN+U by independent particles, moved to HSE06's gap, without excitons, local fields, phonons or spin–orbit coupling", "program": "dft", "known_error": "We have no test on magnets, and in our tests on 54 other crystals with direct gaps over 1.2 eV, it missed the refractive index measured below the gap by 3% on average."}, "notes": ["The onsets share the error of HSE06's gap. In our tests on 44 magnetic insulators of 3d metals, HSE06 missed the measured gap, mostly an edge of absorption, by 0.7 eV on average, and was usually too wide.", "The remaining notes are on the crystal's structure and ground state.", "In our tests on oxides, the gap in r²SCAN with a U missed measured ones by 0.5 eV on average, and was about as often too wide as too narrow.", "r²SCAN+U can choose the wrong magnetic order, or give one to a crystal that really has none."], "caution": "Some of these results are doubtful; see the notes after them.", "values": {"refractive_index_at_long_wavelengths": 2.36, "electronic_permittivity": 5.57, "refractive_index_at_589_nm": 2.51, "refractive_index_at_589_nm_by_polarisation": {"at 19° from a": 2.53, "at 18° from b": 2.54, "at 11° from c": 2.73}, "birefringence_at_long_wavelengths": 0.362, "birefringence_at_589_nm": 0.204, "abbe_number": null, "onset_of_direct_absorption_at_1_per_μm_eV": 1.73, "onset_above_band_gap_eV": 0.04, "onset_of_direct_absorption_at_10_per_μm_eV": 1.82, "direct_absorption_at_589_nm_per_μm": 18, "efficiency_of_an_ideal_solar_cell_0.5_μm_thick_by_direct_absorption_percent": 27.9}, "structure": {"cell": {"a": 4.068, "b": 10.886, "c": 11.041, "alpha": 90.03, "beta": 90.58, "gamma": 90.44}, "sites": [["La", "1a", 0, 0, 0], ["La", "1a", -0.0032, 0.5627, 0.2787], ["La", "1a", 0.0072, 0.063, 0.6483], ["La", "1a", 0.4865, 0.29, 0.1481], ["La", "1a", 0.5008, 0.8532, 0.4268], ["La", "1a", 0.5015, 0.79, 0.7785], ["La", "1a", 0.5062, 0.3529, 0.5001], ["La", "1a", 0.9888, 0.5, 0.9266], ["Co", "1a", 0.4422, 0.7173, 0.0768], ["Co", "1a", 0.5538, 0.2176, 0.8501], ["Co", "1a", 0.9446, 0.6356, 0.5766], ["Co", "1a", 0.9481, 0.1359, 0.3498], ["O", "1a", 0.0055, 0.902, 0.8087], ["O", "1a", 0.0066, 0.9811, 0.4148], ["O", "1a", 0.0057, 0.2209, 0.4881], ["O", "1a", 0.0102, 0.4814, 0.5123], ["O", "1a", 0.0184, 0.6646, 0.0823], ["O", "1a", 0.4805, 0.3713, 0.9139], ["O", "1a", 0.4898, 0.7225, 0.2344], ["O", "1a", 0.4913, 0.6322, 0.9385], ["O", "1a", 0.4941, 0.4504, 0.3086], ["O", "1a", 0.499, 0.1324, 0.9881], ["O", "1a", 0.5029, 0.9509, 0.6183], ["O", "1a", 0.5069, 0.2235, 0.6925], ["O", "1a", 0.5076, 0.8718, 0.0124], ["O", "1a", 0.523, 0.6886, 0.582], ["O", "1a", 0.5241, 0.1878, 0.3443], ["O", "1a", 0.9731, 0.1639, 0.8445], ["O", "1a", 0.9897, 0.6299, 0.7342], ["O", "1a", 0.9866, 0.4022, 0.1179], ["O", "1a", 0.9898, 0.1304, 0.1924], ["O", "1a", 0.9977, 0.7207, 0.4385]], "relaxed_in": "r²SCAN+U (U = 2.3 eV on Co)", "starting_structure": "a calculated one from the Alexandria database"}, "ground_state": {"method": "r²SCAN+U", "program": "dft", "energy_above_hull_meV_per_atom": 92, "magnetic_order": "antiferromagnetic", "kind_of_order_is_decided_in_this_method": false}, "notes_on_the_results": {"notes": ["Every transition is moved up by 1.06 eV, which makes the least direct gap 1.71 eV, as in HSE06. The band gap in HSE06 is 1.69 eV, and without phonons nothing is absorbed between the two.", "The transition across r²SCAN+U's least direct gap is forbidden or nearly so: its Kane energy 2|p|²/m is under 0.01 eV. No transition at that point up to 3.0 eV higher has a mean Kane energy of 1 eV.", "Some polarisation reaches 1 per μm at 1.71 eV, and at 1.91 eV all of them do, a spread of 0.20 eV. The first polarisation lies at 23° from a and the last along c, 90° apart.", "Up to 9 eV, the mean ε₂, smoothed by 0.1 eV, has peaks of 3.9 at 2.1 eV, 3.2 at 3.5 eV, 3.2 at 4.9 eV and 3.6 at 7.8 eV.", "Light of 589 nm lies above the direct gap, so the index there is the real part of a complex one, which we haven't tested and which can change fast with the wavelength. The mean index doesn't rise from 656 nm to 486, where it is 2.81 and 2.33, so it has no Abbe number.", "Sunlight (AM1.5G) offers 22.7 mA/cm² above the band gap of 1.69 eV, of which a film 500 nm thick on a mirror, with no reflection at its front, absorbs 21.8. With only the radiative loss of a perfect absorber with that gap, a film's efficiency would be 27.9%. That is as uncertain as the absorption near the edge.", "The shift exceeds the gap that it corrects, so the strength of the absorption near the edge is uncertain. Where that absorption is strong, the index is uncertain too, even at long wavelengths. In a magnet one shift for all transitions is crude, and those within an ion's own shell, which colour many such crystals, are missing. r²SCAN+U misplaces the f levels of La, so the transitions from or to them are unreliable.", "The remaining notes are on the crystal's structure and ground state.", "Started from a learned potential's guess instead, DFT relaxes the crystal into another form, with space group P1 and 15.28 Å³ per atom, which is 4 meV per atom lower.", "The magnetic order is undecided, since the lowest states are too close to rank with confidence."]}, "run_times": {"this_property": ["HSE06 single point with band energies (64 atoms, 4 k-points, bands at 4 k-points, spin-polarised): 4.0 min on 32 vCPUs (AMD EPYC).", "r²SCAN+U single point with independent-particle optics, 2 runs (64 atoms, 48 k-points, spin-polarised): 18 min (1 k-point for the optics, 315 empty bands) and 5.3 h (434 empty bands, k·p interpolation between the k-points) on 32 vCPUs (AMD EPYC).", "Together these used 180 vCPU-hours."]}}